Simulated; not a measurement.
{"formula": "YbPO4", "space_group": "I4_1/amd", "property": "a calculation that gave no result", "of": "the optical frequencies, with the atoms that move in each", "method": {"name": "lattice dynamics at Γ, starting from the crystal as relaxed in r²SCAN", "program": "our DFT code", "in_general": "The harmonic frequencies at the zone centre of the primitive cell are calculated in the ground state's own method and magnetic order, for a metal or an insulator. They leave out the longitudinal shift, anharmonicity and the rest of the zone, so they can't show that a crystal is stable. Against 15 or more crystals' measurements, r²SCAN's and HSE06's highest frequency was typically 2 or 3% off, more if soft. Our DFT code gives the force constants, or VASP the forces on displaced atoms, from which our own scripts take them. The scripts impose the crystal's symmetry and the acoustic sum rule, and find the modes."}, "notes": ["Its times may leave out other runs that it had begun."], "structure": {"origin_choice": 2, "cell": {"a": 6.823, "c": 5.974}, "sites": [["Yb", "4a", 0, 0.75, 0.125], ["P", "4b", 0, 0.25, 0.375], ["O", "16h", 0, 0.0738, 0.2138]], "relaxed_in": "r²SCAN", "starting_structure": "a measured one from the Crystallography Open Database"}, "notes_on_the_results": {"notes": ["The electrons, or their response, did not reach self-consistency."]}, "run_times": {"this_calculation": ["Our DFT code, r²SCAN finite-difference Γ-point phonons with their ground state, with its SCF unconverged, 2 runs (24 atoms, 96 k-points, spin-polarised): 7.1 to 13 min each on 16 vCPUs (AMD EPYC)."]}}